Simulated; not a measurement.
{"formula": "AgMgGaF6", "space_group": "P-31c", "property": "point defect", "of": {"defect": "Mg on Ga's site"}, "method": {"name": "r²SCAN supercell at one k-point, searched from several starting structures in PBEsol, corrected for its size, and set against HSE06's band edges", "program": "VASP 6.6.1, with our DFT code for the band edges and the permittivity, and pydefect 0.10.1 for the correction"}, "notes": ["Charges from +1 to −1 were calculated, in a supercell of 72 atoms whose images lie 10.3 Å apart. There, at one mean-value k-point, away from Γ, VASP relaxed nine defect structures with PBEsol, and then, with r²SCAN, the best at each charge that the defect held. A relaxation stops, often at its first step in the second functional, once it is predicted to gain under 4 meV more in the first or 8 meV in the second, and that gain is counted. One that runs out of steps may have up to 50 meV left. The size correction (after Kumagai and Oba) uses a static permittivity of 5.6.", "Only the nearest neighbours are listed, so longer bonds may be left out.", "The remaining notes are on the crystal's structure and ground state.", "r²SCAN puts Cu's and Ag's filled d levels too high, so such a compound's gap is typically 1 to 2 eV too narrow, and can close."], "caution": "Some of these results are doubtful; see the notes after them.", "structure": {"cell": {"a": 5.202, "c": 10.284}, "sites": [["Ag", "2b", 0, 0, 0], ["Mg", "2c", "1/3", "2/3", 0.25], ["Ga", "2d", "2/3", "1/3", 0.25], ["F", "12i", 0.0132, 0.3806, 0.6482]], "relaxed_in": "r²SCAN", "starting_structure": "a calculated one from the Alexandria database"}, "values": {"stable_charges": null, "transition_levels": null, "formation_energy_with_fermi_level_at_valence_band_top_eV": null, "formation_energy_with_fermi_level_in_mid_gap_eV": null}, "ground_state": {"method": "r²SCAN", "program": "our DFT code", "energy_above_hull_meV_per_atom": 28, "magnetic_order": "none"}, "notes_on_the_results": {"notes": ["The band edges are HSE06's, by our DFT code, 4.6 eV apart. Aligned by the mean electrostatic potential, HSE06's valence-band top lies 1.13 eV below r²SCAN's, and its conduction-band bottom 0.55 eV above r²SCAN's, whose gap is 2.88 eV with the supercell's settings. Unless it is said below, a deep level stays put while those edges move, so its depth changes by that edge's shift.", "The defect's levels aren't settled, since at a charge of +1 a run didn't finish or didn't settle.", "The study goes on without counting those runs of the defect, so none of the numbers below is settled. That leaves no calculated state at a charge of +1, though one there may be stable. It may lie far lower, so any formation energy below may be far too high, and any charge beyond those that were calculated is a guess. As the Fermi level rises through the gap, the defect's charge goes from 0 to −1. (0/−1) lies 2.16 eV above the valence-band top and 2.40 eV below the conduction-band bottom: its hole traps itself on a single Ag (one with 6 F neighbours). That comes from the closed shell's own orbital, counted from the band edge, which avoids the self-interaction that spreads such a carrier. This level moves with that edge, so HSE06's shift is no part of its depth.", "At a charge of −1, it has 6 F at 1.97 Å, where Ga had 6 F at 1.90 Å. At a charge of 0 the defect has the trapped hole. 85% of its orbital is on one Ag, with 6% on one F nearby. The Ag's 6 bonds to F, of 2.34 to 2.55 Å, shorten by between 0.02 and 0.28 Å.", "Formation energy, not settled: −0.70 eV with the Fermi level in mid-gap (−0.57 eV at the valence-band top and −2.98 eV at the conduction-band bottom), under the conditions of growth that favour the defect most, with chemical potentials, counted from the elements at 0 K, of −8.54 eV for Mg and −7.17 eV for Ga, in equilibrium with solid GaF₃ from the Materials Project, solid MgF₂ from the Materials Project, solid Ag₂MgGaF₇ (structure by analogy) and solid AgF₂ from the Materials Project. Under the conditions that favour it least, it costs 0.98 eV more. Where the energy is below zero, the defect would form until it had moved the Fermi level. These energies put the crystal 28 meV per atom above its competing phases of other formulas, which is within the functional's error, so it is taken as level with them, which narrows the chemical potentials' range or fixes them.", "At a charge of 0 the defect can capture an electron from the conduction-band bottom, which frees 2.40 eV. Its luminescence isn't settled, since its levels aren't, so these numbers are only for information. The atoms then move, by 3.9 amu^½ Å in mass-weighted distance, and give 1.42 eV to phonons, so the emission peaks at 0.98 eV. Of that relaxation, 0.43 eV is the correction for the cell's size, mostly for the ions' polarisation beyond it. The motion and its forces are only those within the cell. By the forces that set off that motion, the phonons' mean energy is 53 meV, and so the Huang–Rhys factor is 27. That makes the band 0.64 eV wide at half its height in the cold, and 0.73 eV at 300 K. The two states' parabolas cross 0.17 eV up, which is the classical barrier to capture without light. Any error in HSE06's gap passes into these energies.", "At a charge of +1 at least one starting structure didn't settle, or rearranged the whole cell, and is left out."], "on_the_method": {"known_error": "This sort of defect wasn't checked systematically, but donors' levels deeper than 0.1 eV were 0.4 eV from measured ones on average, and anion vacancies' 0.6 eV; formation energies were 0.5 eV off for Schottky and Frenkel pairs, nearly all in halides, and a like calculation of neutral oxygen vacancies was 0.8 eV off."}}, "run_times": {"this_property": ["Our DFT code, r²SCAN single point, 2 runs (18 atoms): 8 s (48 k-points) and 14 s (196 k-points) on 4 vCPUs (AMD EPYC).", "Our DFT code, HSE06 single point with band energies (18 atoms, 48 k-points, bands at 2 k-points): 78 s on 16 vCPUs (Intel Xeon).", "Our DFT code, r²SCAN single point with band energies (18 atoms, 108 k-points, bands at 4 k-points): 12 s on 4 vCPUs (AMD EPYC).", "Our DFT code, r²SCAN DFPT Γ-point phonons, permittivity and Born charges with their ground state (18 atoms, 75 k-points, further k-points of its own for the field's response): 42 s on 16 vCPUs (AMD EPYC).", "pydefect, finite-size charge corrections, 13 runs: 1 to 2 s each on 4 vCPUs, summing to 25 s.", "Its runs, timed or not, include those on the perfect crystal, and any on an element, but not those behind its hull of competing phases."]}}